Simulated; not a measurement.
{"formula": "Y2W2O7(TeO3)2", "space_group": "P-1", "property": "spin–orbit splittings at the band edges", "method": {"name": "r²SCAN with spin–orbit coupling", "program": "dft", "known_error": "In our tests on 11 semiconductors with no atom heavier than tellurium, r²SCAN's split-off energies were typically 5% under the measured ones (in Carrier and Wei, arXiv:cond-mat/0403409), while its gaps are usually too narrow, and its spin splittings have had only one test against measurement (Sakano et al., arXiv:1205.3005)."}, "notes": ["The bands, and so the gap, were made self-consistent with spin–orbit coupling, with no atom moved.", "The crystal has an inversion, which with time reversal keeps every level twofold, so no band's spins are split.", "Coordinates of k are in the reciprocal axes of the conventional cell.", "The remaining notes are on the crystal's structure and ground state.", "In a wide-gap oxide of Ti, V, Nb, Ta, Mo or W, the gap in r²SCAN is typically 0 to 15% below the measured edge of absorption, by our tests."], "structure": {"cell": {"a": 6.509, "b": 6.869, "c": 11.413, "alpha": 90.39, "beta": 98.11, "gamma": 93.61}, "sites": [["Y", "2i", 0.1279, 0.382, 0.3622], ["Y", "2i", 0.2749, 0.8682, 0.8845], ["W", "2i", 0.2461, 0.8917, 0.187], ["W", "2i", 0.3845, 0.3642, 0.6996], ["Te", "2i", 0.2526, 0.3936, 0.0467], ["Te", "2i", 0.3346, 0.8138, 0.562], ["O", "2i", 0.0215, 0.0904, 0.8596], ["O", "2i", 0.075, 0.3286, 0.1575], ["O", "2i", 0.1204, 0.6457, 0.4894], ["O", "2i", 0.1437, 0.4437, 0.7218], ["O", "2i", 0.179, 0.8378, 0.687], ["O", "2i", 0.234, 0.6766, 0.0461], ["O", "2i", 0.2852, 0.0579, 0.3097], ["O", "2i", 0.2926, 0.6631, 0.2798], ["O", "2i", 0.3153, 0.2474, 0.559], ["O", "2i", 0.3477, 0.0512, 0.0685], ["O", "2i", 0.4182, 0.1556, 0.799], ["O", "2i", 0.483, 0.5831, 0.8568], ["O", "2i", 0.5003, 0.3965, 0.3755]], "relaxed_in": "r²SCAN", "starting_structure": "a guess, made by putting other elements into another crystal's structure, and relaxing or resizing it with learned potentials"}, "values": {"r²SCAN_gap_without_the_coupling_eV": 3.54, "r²SCAN_gap_with_the_coupling_eV": 3.51, "valence_top_at": "near k = (0.04, −0.46, 0.5)", "conduction_bottom_at": "near k = (0.42, −0.17, 0.08)", "valence_spin_splitting_meV": 0, "valence_spin_splitting_coefficient_α_eV_Å": 0, "conduction_spin_splitting_meV": 0, "conduction_spin_splitting_coefficient_α_eV_Å": 0}, "ground_state": {"method": "r²SCAN", "program": "dft", "energy_above_hull_meV_per_atom": 0, "magnetic_order": "none"}, "notes_on_the_results": {"notes": ["Without the coupling, neither edge is a threefold level that lies clear of the other bands, so no split-off energy is given."]}, "run_times": {"this_property": ["r²SCAN+SOC single point with band energies (38 atoms, 24 k-points, with a search for the band edges over many further k-points): 70 s on 16 vCPUs (Intel Xeon)."]}}